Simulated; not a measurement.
{"material": "amorphous SiO₂/largely crystalline HfO₂ with an oxide layer of 75% Ta and 25% Ca", "family": "dipole layers between amorphous silica and largely crystalline hafnia", "design": {"dopant": "Ca", "codopant": "Ta", "share": 75}, "added_cations_1e14_per_cm2": {"Ca": 1.81, "Ta": 5.44}, "method": "Learned potentials made this structure. NEP89 quenched the two films, and PET-MAD relaxed them, and then, with every mass set to 25 u, melted the middle of the stack at 5000 K, held it at 3200 K for 4.5 ps, cooled it to 1400 K in 9 ps and then to 100 K, and relaxed it. r²SCAN at 500 eV (PAW, Γ point, dipole correction) then relaxed it for up to 12 steps, towards 0.12 eV/Å. Atoms tagged 0 stayed where the potentials put them, and those tagged 2 moved as one body. The undoped stacks' and crystalline oxides' values were calculated beforehand in the DFT code, with the same PAW files. A threshold shift is the vacuum step of a blank, which is the same stack with a layer of HfO₂, less this stack's.", "check_against_measurements": "This method missed its check: for six elements, differences between mean shifts were 0.32 V off, where 0.25 was allowed and predicting no change gives 0.44. That supports a large change's direction, and not its size. The other quantities are unchecked. No measured shift was compared for Ca.", "limits": "There is no silicon channel, gate metal or fixed charge, and the layer was put at the interface by hand. The potentials have no explicit long-range electrostatics. PET-MAD's energies favour large dipoles more than r²SCAN's do, so it probably exaggerates differences between layers. The slab's free faces can set its gap. The melt's height is fixed by an assumed volume for each oxide, which the added thickness mostly repeats.", "note": "This is one small glass. Its step scatters from glass to glass by 0.6 to 1.2 V, depending on the layer, so only the mean of many is a prediction. A state's shares are as the DFT code divides it among the atoms, and another division would give other shares.", "zero_of_the_shifts": "The blank only adds HfO₂ to HfO₂, which should shift nothing, yet its vacuum step lies 0.26 ± 0.05 V from that of the stack with no layer, for an unknown cause. So the zero of these shifts is unsure by about that much, and those from the blank were mostly more negative than the measured ones.", "threshold_shift_of_all_cells_V": {"mean": -0.268, "standard_error": 0.07, "cells": 128, "mean_from_the_stack_with_no_layer": -0.003}, "r2SCAN": {"vacuum_step_hafnia_less_silica_eV": -1.689, "slab_gap_eV": 4.013, "highest_filled_state_shares": {"O": 0.96, "Si": 0.01, "Hf": 0.01, "Ca": 0.0, "Ta": 0.02}, "lowest_empty_state_shares": {"O": 0.39, "Si": 0.01, "Hf": 0.04, "Ca": 0.04, "Ta": 0.53}, "threshold_shift_V": 0.723, "largest_force_left_eV_per_angstrom": 0.066, "dopants": {"Ca": {"effective_coordination_number": 4.42, "oxygen_bond_angstrom": 2.328, "share_of_its_oxygens_on_Si": 0.0, "share_of_its_oxygens_on_Hf": 0.71}, "Ta": {"effective_coordination_number": 5.08, "oxygen_bond_angstrom": 1.943, "share_of_its_oxygens_on_Si": 0.16, "share_of_its_oxygens_on_Hf": 0.48}}, "Si_O_Si_bridges": 46, "oxygens_on_one_Si": 4, "O_O_bonds": 0}, "HSE06_on_that_structure": {"vacuum_step_hafnia_less_silica_eV": -1.821, "slab_gap_eV": 5.088}, "structure_from_the_learned_potentials": {"cell_angstrom": [10.5, 10.5, 30.0], "elements": "O Si Si Si O O O Si O O O O O O O Si O O Si Si O O Si O O Si O O Si O Si O Si O Si O O O Si O O O O O Si Si O O O Si O O O O Si O O Si O O O O O Si O Si O Si Si Si O O O O Hf O O O Hf Hf O Hf O Hf Hf O O Hf O O O O Hf O O O O Hf Hf O O O Hf O O Hf O O O O Hf O Hf Hf O O Hf Hf Hf O O O O O O O O O Hf O O Hf Hf Hf Hf O O O O Hf O O O O O O O O O O Ca O O O O Ca O Ta O Ta Ta O O Ta O O Ta O Ta", "tags": "0001010110010101001110110111000101111000000100001001010101111010110001011212121111122222121211121222222211212221121212112122121111212212112221111111111111111111111111111", "positions_angstrom": [[7.743, 0.365, 5.823], [9.655, 6.299, 8.442], [7.18, 1.645, 6.698], [8.631, 6.752, 11.337], [1.966, 5.513, 6.026], [2.782, 4.034, 9.943], [10.245, 7.582, 7.657], [2.525, 9.284, 10.563], [1.954, 0.188, 11.121], [6.762, 8.245, 5.629], [7.498, 1.3, 8.276], [9.835, 0.089, 10.627], [8.402, 5.485, 7.792], [5.55, 9.587, 13.283], [0.429, 5.288, 8.364], [6.886, 10.439, 13.74], [3.124, 0.401, 7.05], [3.268, 7.054, 7.788], [2.144, 7.183, 12.505], [3.384, 4.445, 11.389], [7.225, 6.057, 10.93], [9.973, 4.476, 6.072], [5.649, 6.077, 11.191], [5.467, 7.184, 12.355], [5.882, 6.712, 7.616], [10.381, 5.569, 13.64], [8.652, 8.334, 11.706], [7.253, 10.02, 10.34], [1.796, 0.036, 7.92], [5.55, 1.588, 6.499], [4.544, 6.226, 8.374], [1.658, 8.084, 11.236], [3.195, 3.532, 8.466], [9.488, 6.641, 9.988], [1.391, 2.863, 12.776], [6.325, 1.324, 14.256], [0.476, 4.134, 13.214], [1.057, 1.199, 8.814], [6.973, 10.341, 8.825], [4.412, 6.795, 5.49], [4.245, 4.676, 7.992], [9.366, 8.758, 5.638], [4.045, 2.17, 8.575], [5.005, 4.614, 11.472], [7.913, 9.271, 6.218], [8.308, 4.665, 6.394], [7.144, 5.593, 5.591], [2.264, 9.379, 8.965], [2.895, 3.28, 12.353], [2.872, 6.86, 6.21], [5.365, 10.351, 8.467], [4.791, 6.586, 9.91], [7.734, 9.245, 7.867], [4.07, 9.135, 11.077], [6.051, 6.814, 6.004], [0.596, 2.261, 11.46], [7.751, 3.126, 6.368], [8.538, 9.904, 11.325], [2.504, 3.939, 17.226], [3.256, 8.088, 13.317], [0.955, 6.788, 13.5], [1.903, 3.441, 7.454], [9.176, 5.937, 12.615], [0.908, 4.65, 6.931], [2.766, 5.854, 11.86], [4.606, 8.549, 12.505], [0.64, 10.018, 6.949], [0.274, 8.526, 6.458], [4.538, 0.976, 7.617], [0.706, 0.986, 10.458], [1.712, 7.989, 5.82], [8.039, 0.196, 12.63], [1.436, 6.805, 16.8], [2.094, 5.817, 22.689], [9.765, 2.334, 20.34], [10.068, 2.322, 22.482], [8.633, 0.602, 20.582], [2.095, 9.317, 22.692], [4.507, 2.294, 20.45], [4.623, 5.819, 20.375], [2.318, 0.985, 16.894], [9.73, 5.884, 20.384], [9.464, 7.869, 16.588], [3.561, 9.316, 24.089], [6.225, 0.573, 22.988], [7.34, 2.324, 22.69], [4.813, 5.822, 22.505], [6.225, 7.571, 22.988], [0.49, 2.318, 18.714], [4.856, 0.57, 24.462], [6.081, 5.854, 18.929], [7.671, 4.073, 24.506], [9.807, 9.374, 20.366], [5.859, 2.278, 18.95], [0.646, 4.044, 20.812], [7.338, 9.323, 22.693], [6.913, 7.974, 17.076], [3.561, 2.316, 24.09], [8.818, 2.321, 24.07], [10.11, 7.572, 24.437], [7.67, 0.574, 24.505], [10.066, 5.82, 22.482], [3.56, 5.816, 24.087], [4.812, 9.322, 22.506], [0.703, 7.536, 20.785], [1.96, 0.524, 18.957], [2.413, 7.566, 24.506], [9.561, 0.414, 16.776], [2.413, 4.066, 24.505], [4.856, 7.568, 24.463], [0.981, 0.566, 22.97], [5.929, 4.06, 20.773], [1.941, 7.593, 19.117], [0.981, 4.066, 22.968], [3.35, 0.442, 20.533], [2.412, 0.566, 24.51], [7.058, 3.972, 18.898], [8.818, 5.82, 24.07], [2.001, 4.027, 19.22], [8.634, 7.63, 20.674], [10.111, 4.068, 24.438], [0.6, 5.794, 18.831], [10.108, 0.571, 24.438], [4.856, 4.07, 24.464], [5.902, 7.539, 20.868], [4.814, 2.323, 22.507], [5.879, 0.58, 20.877], [7.643, 9.51, 14.852], [4.452, 9.276, 20.454], [3.018, 2.298, 19.091], [2.096, 2.315, 22.692], [7.162, 7.639, 19.156], [0.98, 7.567, 22.968], [8.817, 9.321, 24.07], [7.082, 0.575, 19.166], [7.34, 5.822, 22.691], [3.36, 7.534, 20.582], [8.366, 2.212, 18.643], [7.671, 7.571, 24.504], [6.225, 4.072, 22.988], [10.066, 9.321, 22.482], [0.515, 2.924, 15.975], [0.677, 0.617, 20.741], [4.42, 6.865, 16.234], [8.17, 2.541, 15.652], [6.26, 4.385, 14.307], [5.829, 9.313, 19.033], [8.689, 6.379, 18.542], [6.422, 4.063, 16.957], [0.69, 9.276, 18.883], [6.479, 6.08, 15.82], [8.631, 4.16, 20.301], [3.192, 5.858, 18.691], [8.41, 9.367, 18.77], [9.235, 4.331, 17.401], [4.938, 9.148, 16.911], [4.348, 2.519, 15.648], [10.01, 6.114, 17.045], [2.765, 4.747, 14.938], [2.964, 5.717, 16.441], [8.291, 9.477, 16.643], [3.419, 4.16, 20.654], [9.85, 5.613, 15.178], [9.527, 2.408, 16.881], [1.77, 1.909, 14.043], [3.193, 9.209, 18.597], [6.235, 2.942, 15.344], [6.837, 0.187, 17.139], [2.451, 2.469, 15.776]]}, "structure_after_r2SCAN": {"cell_angstrom": [10.5, 10.5, 30.0], "elements": "O Si Si Si O O O Si O O O O O O O Si O O Si Si O O Si O O Si O O Si O Si O Si O Si O O O Si O O O O O Si Si O O O Si O O O O Si O O Si O O O O O Si O Si O Si Si Si O O O O Hf O O O Hf Hf O Hf O Hf Hf O O Hf O O O O Hf O O O O Hf Hf O O O Hf O O Hf O O O O Hf O Hf Hf O O Hf Hf Hf O O O O O O O O O Hf O O Hf Hf Hf Hf O O O O Hf O O O O O O O O O O Ca O O O O Ca O Ta O Ta Ta O O Ta O O Ta O Ta", "tags": "0001010110010101001110110111000101111000000100001001010101111010110001011212121111122222121211121222222211212221121212112122121111212212112221111111111111111111111111111", "positions_angstrom": [[7.743, 0.365, 5.823], [9.655, 6.299, 8.442], [7.18, 1.645, 6.698], [8.572, 6.784, 11.319], [1.966, 5.513, 6.026], [2.768, 4.0, 9.953], [10.245, 7.582, 7.657], [2.431, 9.255, 10.564], [1.871, 0.159, 11.133], [6.762, 8.245, 5.629], [7.498, 1.3, 8.276], [9.766, 0.118, 10.651], [8.402, 5.485, 7.792], [5.414, 9.596, 13.183], [0.429, 5.288, 8.364], [6.669, 10.511, 13.675], [3.124, 0.401, 7.05], [3.268, 7.054, 7.788], [2.041, 7.157, 12.501], [3.319, 4.425, 11.413], [7.167, 6.081, 10.924], [9.973, 4.476, 6.072], [5.594, 6.055, 11.198], [5.378, 7.151, 12.369], [5.882, 6.712, 7.616], [10.257, 5.57, 13.649], [8.597, 8.361, 11.713], [7.207, 10.03, 10.346], [1.796, 0.036, 7.92], [5.55, 1.588, 6.499], [4.544, 6.226, 8.374], [1.548, 8.063, 11.238], [3.195, 3.532, 8.466], [9.445, 6.658, 9.979], [1.264, 2.884, 12.767], [5.994, 1.389, 14.097], [0.325, 4.138, 13.183], [1.057, 1.199, 8.814], [6.973, 10.341, 8.825], [4.412, 6.795, 5.49], [4.245, 4.676, 7.992], [9.366, 8.758, 5.638], [4.045, 2.17, 8.575], [4.943, 4.599, 11.494], [7.913, 9.271, 6.218], [8.308, 4.665, 6.394], [7.144, 5.593, 5.591], [2.264, 9.379, 8.965], [2.79, 3.301, 12.412], [2.872, 6.86, 6.21], [5.365, 10.351, 8.467], [4.754, 6.57, 9.913], [7.734, 9.245, 7.867], [3.974, 9.066, 11.034], [6.051, 6.814, 6.004], [0.548, 2.287, 11.412], [7.751, 3.126, 6.368], [8.47, 9.935, 11.356], [1.94, 3.822, 17.344], [3.164, 8.062, 13.301], [0.882, 6.753, 13.533], [1.903, 3.441, 7.454], [9.092, 5.968, 12.6], [0.908, 4.65, 6.931], [2.692, 5.844, 11.855], [4.503, 8.508, 12.462], [0.64, 10.018, 6.949], [0.274, 8.526, 6.458], [4.538, 0.976, 7.617], [0.654, 0.988, 10.45], [1.712, 7.989, 5.82], [7.916, 0.221, 12.654], [0.912, 6.783, 16.897], [1.357, 5.741, 22.74], [9.071, 2.257, 20.38], [9.33, 2.246, 22.534], [7.93, 0.532, 20.623], [1.358, 9.242, 22.743], [3.801, 2.198, 20.514], [3.951, 5.752, 20.427], [1.854, 0.912, 16.994], [9.043, 5.819, 20.404], [8.842, 7.784, 16.582], [2.824, 9.24, 24.141], [5.488, 0.497, 23.039], [6.604, 2.248, 22.741], [4.076, 5.746, 22.556], [5.488, 7.495, 23.039], [-0.194, 2.269, 18.747], [4.119, 0.494, 24.513], [5.419, 5.772, 18.98], [6.934, 3.997, 24.557], [9.132, 9.307, 20.415], [5.141, 2.18, 18.998], [-0.065, 3.968, 20.865], [6.601, 9.247, 22.744], [6.299, 7.954, 17.083], [2.824, 2.24, 24.141], [8.081, 2.245, 24.121], [9.373, 7.496, 24.488], [6.932, 0.498, 24.556], [9.329, 5.745, 22.534], [2.823, 5.74, 24.138], [4.076, 9.246, 22.558], [0.001, 7.464, 20.838], [1.322, 0.413, 18.968], [1.676, 7.49, 24.557], [9.018, 0.322, 16.966], [1.676, 3.99, 24.556], [4.119, 7.492, 24.514], [0.244, 0.491, 23.022], [5.22, 3.971, 20.833], [1.284, 7.528, 19.185], [0.244, 3.99, 23.019], [2.666, 0.322, 20.568], [1.675, 0.49, 24.562], [6.342, 3.86, 18.983], [8.081, 5.744, 24.121], [1.319, 3.963, 19.308], [7.938, 7.543, 20.704], [9.374, 3.992, 24.49], [-0.023, 5.75, 18.891], [9.371, 0.495, 24.489], [4.119, 3.994, 24.515], [5.22, 7.468, 20.903], [4.077, 2.247, 22.558], [5.183, 0.493, 20.921], [7.322, 9.625, 14.879], [3.8, 9.183, 20.488], [2.269, 2.218, 19.25], [1.358, 2.239, 22.743], [6.518, 7.549, 19.167], [0.243, 7.492, 23.019], [8.08, 9.245, 24.121], [6.411, 0.505, 19.193], [6.603, 5.746, 22.742], [2.675, 7.451, 20.653], [7.688, 2.176, 18.69], [6.934, 7.495, 24.556], [5.488, 3.996, 23.04], [9.329, 9.245, 22.534], [0.007, 2.632, 15.946], [-0.032, 0.554, 20.78], [3.847, 6.764, 16.345], [7.638, 2.445, 15.763], [5.739, 4.35, 14.395], [5.185, 9.235, 19.062], [8.048, 6.271, 18.533], [5.887, 3.976, 17.018], [0.041, 9.193, 18.953], [5.918, 6.0, 15.93], [7.936, 4.102, 20.33], [2.57, 5.781, 18.745], [7.764, 9.285, 18.826], [8.868, 4.274, 17.312], [4.302, 9.116, 16.946], [3.91, 2.353, 15.75], [9.494, 6.064, 17.044], [2.27, 4.573, 15.107], [2.408, 5.63, 16.585], [7.724, 9.428, 16.703], [2.728, 4.109, 20.725], [9.669, 5.593, 15.165], [9.026, 2.312, 16.96], [1.527, 1.903, 14.04], [2.555, 9.106, 18.638], [5.751, 2.857, 15.358], [6.223, 0.125, 17.156], [1.991, 2.416, 15.849]]}, "run_times": ["melt and quench of 2 cells with the learned potential PET-MAD, 64 runs (169 atoms): 2,121 to 4,996 s each on 4 vCPUs (AMD EPYC, Intel Xeon).", "r²SCAN relaxation, 128 runs (169 atoms): 104 to 1,045 s each on 16 vCPUs (AMD EPYC, Intel Xeon).", "HSE06 single point, 4 runs (169 atoms): 406 to 755 s each on 16 vCPUs (AMD EPYC)."]}